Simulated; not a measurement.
{"formula": "ZnTe", "space_group": "P6_3mc", "property": "point defect", "of": {"defect": "In on Zn's site"}, "method": {"name": "r²SCAN+rVV10 supercell at one k-point, searched from several starting structures in PBEsol, corrected for its size, and set against HSE06's band edges", "program": "VASP 6.6.1, with our DFT code for the band edges and the permittivity, and pydefect 0.10.1 for the correction", "known_error": "Twenty donors' levels were 0.15 eV from measured ones on average, but the seven deeper than 0.1 eV were 0.4 off and the worst 1.4; formation energies were 0.5 eV off for Schottky and Frenkel pairs, nearly all in halides, and a like calculation of neutral oxygen vacancies was 0.8 eV off."}, "notes": ["Charges from +1 to −1 were calculated, in a supercell of 48 atoms whose images lie 11.1 Å apart. There, at one mean-value k-point, away from Γ, VASP relaxed twelve defect structures with PBEsol, and then, with r²SCAN+rVV10, the best at each charge that the defect held. A relaxation stops, often at its first step in the second functional, once it is predicted to gain under 4 meV more in the first or 8 meV in the second, and that gain is counted. One that runs out of steps may have up to 50 meV left. The size correction (after Kumagai and Oba) uses a static permittivity of 9.8 to 10.3 by axis.", "The remaining notes are on the crystal's structure and ground state.", "A real form can lie above another if it is made at high pressure or temperature. DFT can also misrank two forms, as r²SCAN puts rutile above anatase, and hcp Co above bcc.", "The gap in r²SCAN+rVV10 is typically 20 to 30% too narrow, by our tests.", "With spin–orbit coupling a gap in r²SCAN+rVV10 is usually too narrow, so it needn't be nearer the real one than the gap without."], "caution": "Some of these results are doubtful; see the notes after them.", "values": {"host_band_gap_eV": 2.34, "stable_charges": [1, -1], "further_charges_may_be_stable": true, "transition_levels": [{"charges": "+1/-1", "above_valence_band_eV": 1.69, "below_conduction_band_eV": 0.65}], "formation_energy_with_fermi_level_at_valence_band_top_eV": {"+1": -0.53, "-1": 2.86}, "formation_energy_with_fermi_level_in_mid_gap_eV": 0.64, "growth_for_these_energies": {"favours_the_defect": "most", "chemical_potentials_from_elements_at_0_K_eV": {"In": -0.01, "Zn": -0.19}, "in_equilibrium_with": ["solid InTe (structure by analogy)"]}}, "structure": {"cell": {"a": 4.288, "c": 7.065}, "sites": [["Zn", "2b", "1/3", "2/3", 0], ["Te", "2b", "1/3", "2/3", 0.3732]], "relaxed_in": "r²SCAN+rVV10", "starting_structure": "a measured one from the Crystallography Open Database"}, "ground_state": {"method": "r²SCAN+rVV10", "program": "our DFT code", "energy_above_hull_meV_per_atom": 6, "magnetic_order": "none"}, "notes_on_the_results": {"notes": ["Aligned by the mean electrostatic potential, HSE06's valence-band top lies 0.25 eV below r²SCAN+rVV10's, and its conduction-band bottom 0.22 eV above r²SCAN+rVV10's, whose gap is 1.88 eV with the supercell's settings. These values leave out spin–orbit coupling, which narrows the ground state's gap by 0.28 eV. Unless it is said below, a deep level stays put while those edges move, so its depth changes by that edge's shift.", "The level (+1/−1) takes more than one electron at once, but there the charge 0 lies 0.09 eV higher with its electron self-trapped (and its self-interaction taken out), so near that a negative U isn't shown.", "At a charge of +1, it has 4 Te at 2.77 Å, where Zn had 4 Te at 2.63 Å. At a charge of −1, it has 6 Te at 2.90 to 3.53 Å and 3 Zn at 3.03 to 3.53 Å, where Zn had 4 Te at 2.63 Å (of which 1 Te is now 4.30 Å away), and lies 2.0 Å off the site.", "The following capture's numbers are only for information, and aren't settled, since one of its two states is never stable. At a charge of 0 the defect can capture a hole from the valence-band top, which frees 1.79 eV. The atoms then move, by 4.4 amu^½ Å in mass-weighted distance, and give 0.36 eV to phonons, so the emission peaks at 1.43 eV. Of that relaxation, 0.05 eV is the correction for the cell's size, mostly for the ions' polarisation beyond it. The motion and its forces are only those within the cell. By the forces that set off that motion, the phonons' mean energy is 16 meV, and so the Huang–Rhys factor is 22. That makes the band 0.18 eV wide at half its height in the cold, and 0.33 eV at 300 K. The two states' parabolas cross 1.4 eV up, which is the classical barrier to capture without light. Any error in HSE06's gap passes into these energies. This capture is at the level (+1/0), 1.79 eV above the valence-band top and 0.56 eV below the conduction-band bottom. That isn't among the levels above, since the state at a charge of 0 misses being stable by 0.09 eV where it comes nearest. In that state the electron traps itself. 35% of its orbital is on one In, with 48% in all on four Te nearby. The In's 4 bonds to Te, of 2.77 Å, lengthen by 0.15 Å.", "With the Fermi level at the valence-band top, the formation energy is 1.26 eV at a charge of 0. By these runs that charge is never stable.", "With the Fermi level less than 0.53 eV above the valence-band top its energy is below zero, so it would form until it had pushed the Fermi level back.", "At a charge of −1 it has moved so far that it is really an interstitial beside a vacancy. Only the nearest neighbours are listed, so longer bonds may be left out.", "The remaining notes are on the crystal's structure and ground state.", "The crystal lies 6 meV per atom above another structure of this formula, a measured one (COD 1540181) in space group F-43m."]}, "run_times": {"this_property": ["Our DFT code, r²SCAN single point, 2 runs (4 atoms): 5 s (108 k-points) and 8 s (486 k-points) on 4 vCPUs (AMD EPYC).", "Our DFT code, r²SCAN single point with band energies, 3 runs (4 atoms): from 5 s (108 k-points, bands at 3 k-points) to 9 s (108 k-points, bands at 64 k-points) on 4 vCPUs (AMD EPYC), summing to 21 s.", "Our DFT code, HSE06 single point with band energies (4 atoms, 108 k-points, bands at 2 k-points): 36 s on 16 vCPUs (AMD EPYC).", "Our DFT code, r²SCAN DFPT Γ-point phonons, permittivity and Born charges with their ground state (4 atoms, 196 k-points, 600-point k-mesh for the density and further k-points of its own for the field's response): 79 s on 4 vCPUs (AMD EPYC).", "pydefect, finite-size charge corrections, 16 runs: 2 to 4 s each on 4 vCPUs (AMD EPYC), summing to 41 s.", "Its runs, timed or not, include those on the perfect crystal, and any on an element, but not those behind its hull of competing phases."]}}